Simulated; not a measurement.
{"formula": "BaYCo2O5", "space_group": "P1", "property": "Bader charges", "method": {"name": "r²SCAN+U (U = 2.3 eV on Co), with Bader's analysis of the density", "program": "our DFT code", "known_error": "In our tests on over 100 crystals, our DFT code's and VASP's mean charges of an element differed by 0.01 e in the median, and by about 0.3 e at most, in perchlorates, where our DFT code's match a calculation with all the electrons."}, "notes": ["Sites are numbered by element in the order of the structure's list, and are given only where an element's atoms differ by 0.05 e or more.", "A Bader charge is not an oxidation state: in a salt it's usually smaller, and in an alloy it also counts how the atoms share the space.", "Our own script averages the atoms' charges, and gives any maximum of the density on a bond between two like atoms of a non-metal or metalloid to those atoms.", "Electrons between the atoms, as in an electride, count as an atom's unless the density has a maximum there.", "The remaining notes are on the crystal's structure and ground state.", "A real form can lie above another if it is made at high pressure or temperature. DFT can also misrank two forms, as r²SCAN puts rutile above anatase, and hcp Co above bcc.", "r²SCAN+U can choose the wrong magnetic order, or give one to a crystal that really has none.", "With a U, an order of the d orbitals can distort a crystal far more than it really does."], "caution": "The crystal's structure or ground state is in some doubt; see the notes after the results.", "values": {"mean_charges_e": {"Ba": 1.57, "Y": 2.25, "Co": 1.42, "O": -1.33}, "charges_of_unlike_sites_e": {"Co1": 1.37, "Co2": 1.59, "Co3": 1.36, "Co4": 1.35, "O1": -1.37, "O2": -1.34, "O3": -1.33, "O4": -1.34, "O5": -1.34, "O6": -1.23, "O7": -1.34, "O8": -1.34, "O9": -1.34, "O10": -1.33}, "mean_basin_volumes_Å3": {"Ba": 21.6, "Y": 12.0, "Co": 9.2, "O": 12.4}}, "structure": {"cell": {"a": 3.903, "b": 7.496, "c": 7.796, "alpha": 89.95, "beta": 89.97, "gamma": 89.89}, "sites": [["Ba", "1a", 0, 0, 0], ["Ba", "1a", 0.0002, 0.0073, 0.4812], ["Y", "1a", 0.9968, 0.509, 0.4912], ["Y", "1a", 0.9981, 0.5087, 0.9909], ["Co", "1a", 0.4921, 0.7408, 0.7401], ["Co", "1a", 0.4979, 0.2564, 0.7413], ["Co", "1a", 0.5003, 0.2772, 0.2392], ["Co", "1a", 0.5017, 0.7428, 0.242], ["O", "1a", 0.496, 0.0104, 0.2414], ["O", "1a", 0.4975, 0.6983, 0.4925], ["O", "1a", 0.4979, 0.3242, 0.497], ["O", "1a", 0.4979, 0.7012, 0.9889], ["O", "1a", 0.4987, 0.327, 0.986], ["O", "1a", 0.5043, 0.0184, 0.7421], ["O", "1a", 0.9965, 0.3211, 0.241], ["O", "1a", 0.9985, 0.3238, 0.7412], ["O", "1a", 0.9979, 0.6949, 0.2409], ["O", "1a", 0.9993, 0.7011, 0.7403]], "relaxed_in": "r²SCAN+U (U = 2.3 eV on Co)", "starting_structure": "a measured one from the Crystallography Open Database"}, "ground_state": {"method": "r²SCAN+U", "program": "our DFT code", "energy_above_hull_meV_per_atom": 33, "magnetic_order": "ferrimagnetic"}, "notes_on_the_results": {"notes": ["The remaining notes are on the crystal's structure and ground state.", "The crystal's structure is within 0.1 Å of space group Pm.", "The crystal's relaxation began in space group Pmma with 18 atoms in the primitive cell, and didn't keep that symmetry.", "Another structure of this formula, one from the Materials Project in space group Pmc2_1, lies 6 meV per atom below the crystal.", "The crystal comes out as a metal with its U, which suits insulators: a U favours moments, and an order of charges or orbitals that would open a gap can be missed."]}, "run_times": {"this_property": ["Our DFT code, r²SCAN+U single point with Bader charges (18 atoms, 400 k-points, spin-polarised): 5.4 min on 16 vCPUs (AMD EPYC)."]}}